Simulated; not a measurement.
{"formula": "LiTl2TaS4", "space_group": "C2", "property": "band gap", "method": {"name": "HSE06, without phonons or spin–orbit coupling, but for the values that name the coupling", "program": "dft", "known_error": "In our tests on 56 compounds of Tl, Pb or Bi, HSE06 without spin–orbit coupling missed the measured gap by 0.5 eV on average, and was usually too wide."}, "notes": ["HSE06's band edges were sought on its k-mesh, at points where the ground state's bands lie at or near their edges, and where its own levels pointed to a narrower gap. So a place that symmetry doesn't fix is usually taken from those bands, and is only rough.", "The change that spin–orbit coupling makes to the gap is from HSE06 made self-consistent with it.", "In our tests on 16 gaps under 4 eV, HSE06 with the coupling was 0.2 eV narrower than measured on average, and it can be 1 eV narrower in an ionic crystal.", "Coordinates of k are in the reciprocal axes of the conventional cell."], "structure": {"cell": {"a": 9.855, "b": 8.068, "c": 6.943, "beta": 131.02}, "sites": [["Li", "2a", 0, 0, 0], ["Tl", "2a", 0, 0.4228, 0], ["Tl", "2b", 0, 0.2579, 0.5], ["Ta", "2b", 0, 0.7725, 0.5], ["S", "4c", 0.1555, 0.9433, 0.4449], ["S", "4c", 0.2029, 0.6252, 0.8671]], "relaxed_in": "r²SCAN+rVV10", "starting_structure": "a calculated one from the Alexandria database"}, "values": {"band_gap_eV": 2.53, "gap_type": "indirect", "valence_top_at": "zone-boundary point k = (1, 0, −0.5)", "conduction_bottom_at": "near k = (0.91, 0, −0.72)", "least_direct_gap_eV": 2.76, "least_direct_gap_at": "near k = (1, 0, −0.33)", "band_gap_with_spin_orbit_eV": 2.35, "least_direct_gap_with_spin_orbit_eV": 2.59}, "ground_state": {"method": "r²SCAN+rVV10", "program": "dft", "energy_above_hull_meV_per_atom": 52, "band_gap_eV": 2.11, "band_gap_with_spin_orbit_eV": 1.94, "magnetic_order": "none"}, "run_times": {"this_property": ["HSE06 single point with band energies, 2 runs (8 atoms): 10 s (16 k-points, bands at 3 k-points) and 15 s (45 k-points, bands at 9 k-points) on 16 vCPUs (Intel Xeon).", "HSE06+SOC single point with band energies (8 atoms, 16 k-points, bands at 3 k-points): 75 s on 16 vCPUs (Intel Xeon).", "Together these used 27 vCPU-minutes."]}}